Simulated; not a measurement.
{"formula": "Tl2AmP4O12", "space_group": "I-4", "property": "magnetic ordering temperature, exchange couplings and magnons", "method": {"name": "r²SCAN fit to collinear orders' energies, with a classical Monte Carlo", "program": "The DFT code and UppASD 6.0.2", "known_error": "Our tests had too few crystals with such spins to give its error."}, "notes": ["The couplings are from the energies of collinear orders, with the relaxed crystal held. 6 runs were made, in cells of up to 38 atoms. The k-meshes have 32 to 36 points.", "The Curie–Weiss temperature is much rougher than an ordering temperature, and can have the wrong sign where couplings compete.", "With the same couplings, quantum spins S would have mean-field and Curie–Weiss temperatures (S + 1)/S times as large as these classical ones.", "The remaining notes are on the crystal's structure and ground state.", "Nearly all the compounds of Am from which the hull is built are copies of like elements' compounds, so a missing competing phase is likelier than usual.", "A partly filled 5f shell has several states in r²SCAN, and a calculation can end in one that is up to 0.1 eV per atom above the lowest, with another gap and another ranking of the magnetic orders. In our tests against measurement, r²SCAN bound trivalent americium too weakly, by about 0.8 eV for each Am atom, and tetravalent by 0.4. So it can make americium divalent where it really isn't.", "The ground state's moments on americium are the spins alone, without the orbital moments that spin–orbit coupling brings. In trivalent americium, the usual kind, the orbital moment cancels the spin, so americium may really have no moment.", "r²SCAN puts the filled 5f levels of americium too high and the empty ones too low, so the real gap may be much wider than r²SCAN's, as it was by 1.5 to 2 eV in our tests of three dioxides.", "With spin–orbit coupling a gap in r²SCAN is usually too narrow, so it needn't be nearer the real one than the gap without.", "r²SCAN can choose the wrong magnetic order, or give one to a crystal that really has none."], "caution": "Some of these results are doubtful; see the notes after them.", "structure": {"cell": {"a": 7.583, "c": 10.284}, "sites": [["Tl", "4e", 0, 0, 0.1674], ["Am", "2c", 0, 0.5, 0.25], ["P", "8g", 0.1543, 0.2158, 0.5315], ["O", "8g", 0.0525, 0.8098, 0.5658], ["O", "8g", 0.12, 0.6804, 0.0447], ["O", "8g", 0.1881, 0.7512, 0.3428]], "relaxed_in": "r²SCAN", "starting_structure": "a guess, made by putting other elements into another crystal's structure, with its cell estimated from like compounds, by learned potentials and a fit to DFT's volumes"}, "values": {"curie_temperature_K": null}, "ground_state": {"method": "r²SCAN", "program": "dft", "energy_above_hull_meV_per_atom": 41, "magnetic_order": "ferromagnetic"}, "notes_on_the_results": {"notes": ["Because of the f moments of Am, none of the figures below is given as a value.", "They are fitted to E = −Σ J e·e over pairs of unit vectors, so a positive J favours parallel spins. There are 2 couplings, out to 7.6 Å, which take in those of longer bonds. The fit misses the energies by 0.02 meV per spin, where those energies span 1.4 meV per spin. So large a misfit could hide weak couplings that matter, so the results are rough. The spins are Am 7.0 μB, by the orders' net moments. Spin–orbit coupling is left out, and the functional describes the f moments of Am badly, so what follows may be far from the truth.", "The chief couplings in meV, each with the first atom's number of such neighbours: Am–Am +0.17 (8 at 7.43 Å), +0.09 (4 at 7.58 Å).", "All of one atom's couplings add up to: Am +1.74 meV.", "In the model this order is stable against every small turn, so no spiral, canting or other order lies lower.", "In a classical Monte Carlo (UppASD) it orders at 5.4 K, against 6.7 K in mean field. The Curie–Weiss temperature is +6.7 K for these classical spins.", "Magnons, by UppASD's linear spin-wave theory without anisotropy: their band is 0.80 meV wide, and the stiffness D of ħω = Dq² is 4.6 meV Å², the geometric mean of three principal values that run from 4.3 to 5.3. That is an exchange stiffness A of 0.04 pJ/m.", "The remaining notes are on the crystal's structure and ground state.", "The spins lie 7.4 Å or more apart and hardly couple, so they would be paramagnetic at all but the lowest temperatures."]}, "run_times": {"this_property": ["r²SCAN single point, 6 runs (38 atoms, spin-polarised): from 52 s (36 k-points) to 2.2 min (32 k-points) on 16 vCPUs, summing to 8.6 min.", "UppASD, classical Heisenberg Monte Carlo temperature scan with the model's ground state and spin waves (1 spin and 6 couplings per cell, supercells of some thousands of spins): 22 s on 16 vCPUs (Intel Xeon).", "Together these used 2.4 vCPU-hours."]}}